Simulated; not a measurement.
{"title": "The resistivity that dilute H adds to Au", "method": "Plane-wave PAW DFT in our DFT code, at 570 eV with a Fermi–Dirac smearing of 0.1 eV. In a small cell of 64 sites, r²SCAN relaxed each defect from one or more shaken starts with no symmetry, and the lowest end was searched for lower electronic and magnetic states in each functional but LAK, which is run without spin, and only where r²SCAN finds no moment. A moment that gains under 0.01 eV is dropped. That form, and up to two within 0.2 eV of it, were then relaxed with their symmetry held in a large cell of 216 sites at the crystal's own lattice, which chose between them. The resistivity is that of a lone defect in the infinite metal, to all orders in the large cell's self-consistent potential (on 3×3×3 k-points), and is averaged over its equivalent sites and orientations. One at.% is one defect for each 100 of the crystal's atoms. PBEsol, RPBE and LAK take the same structure, scaled to their own volume of the crystal. It's the cold, dilute limit, with no phonons, clusters or Kondo effect, and with no spin–orbit coupling unless that is named.", "our tests": "In our r²SCAN tests on about ten symmetric defects in six good metals, a denser mesh or a smearing of 0.04 eV changed the resistivity by at most 2%, and a cell of half the size by at most 4% (or 5% for one very weak scatterer). On 28 impurities' places, about twice as many fresh starts of the same kinds found nothing lower by more than about 0.01 eV, but other kinds of start often did. The functionals' spread is no bound on the error. Every guest between the sites also had a separate search, which began with it in a host atom's place. That found a lower form for about one in twelve, all in compounds, and their records give that form or tell of it. About half of all the guests between the sites also had a wider search in VASP, which led to a form lower than ours for about 4% of them, so some of the rest probably have one too. Where H, B, C, N, O, F, P, S, Cl or Ar stands for a host atom, it was also searched from farther off that site. That found a lower form or pair at about one site in five, as their records say. Other guests had that search only in a few roomy hosts. About 600 of the searched sites also had a wider search in VASP, which led to a still lower form or pair at about 4% of them, so some of the rest probably have one too.", "lab check": "This method passed its lab check on elemental metals. The main method differed from the measured residual resistivities of 67 solutes and vacancies, in 12 elemental metals, by 30% on average, where our limit for passing is 35%. The 6 vacancies were off by a factor of 1.6 on average (5 too high), and the 12 solutes in cobalt by a factor of 1.6 on average (11 too low). The worst was a magnetic solute, too low by a factor of 4.9 in r²SCAN, but within a quarter in three other functionals. The main method differed from 6 less certain values, among them Ru's only two, by a factor of 2.3 on average. We found no measurement for Rh, Ir or a compound.", "host": {"formula": "Au", "structure": "fcc", "space group": "Fm-3m (225)", "a, b and c in r²SCAN, Å": [4.124, 4.124, 4.124]}, "defects": [{"defect": "H between the sites", "the added resistivity in the dilute limit, in µΩ·cm per at.%, as a mean over directions": {"r²SCAN": 1.29, "PBEsol": 1.01, "RPBE": 1.29, "LAK": 1.81}, "the methods' range, as % of their mean": 59, "that resistivity from the small cell, in r²SCAN": {"relaxed": 1.29, "relaxed, with spin–orbit coupling": 1.26}, "the relaxed defect, in r²SCAN": {"nearest atoms' distances from it, Å (and those of their sites in the perfect crystal)": ["4 Au at 1.90 (1.79)"], "largest move of a host atom, Å": 0.11, "swelling of the crystal at a fixed number of sites, Å³, from the stress": 5.3, "Bader charge, e": -0.04}, "search": {"starts": 4, "of which ended in this form": 4}}, {"defect": "H bound to a vacancy on the Au site", "the added resistivity in the dilute limit, in µΩ·cm per at.%, as a mean over directions": {"r²SCAN": 3.43, "PBEsol": 3.13, "RPBE": 3.51, "LAK": 3.91}, "the methods' range, as % of their mean": 22, "that resistivity from the small cell, in r²SCAN": {"relaxed": 3.38, "with the host's atoms left on their sites": 3.41, "relaxed, with spin–orbit coupling": 3.49}, "the relaxed defect, in r²SCAN": {"nearest atoms' distances from it, Å (and those of their sites in the perfect crystal)": ["3 Au at 1.84 (1.81)"], "largest move of a host atom, Å": 0.06, "distance from the site's middle, Å": 1.71, "swelling of the crystal at a fixed number of sites, Å³, from the stress": -3.8, "Bader charge, e": -0.02}, "search": {"starts": 4, "of which ended in this form": 4}}], "where it sits": {"about": "Each place's energy over the lowest one's, in eV, with any host atom that it replaces returned to the crystal. Vibrations are left out, and this doesn't say how much dissolves.", "between the sites": {"r²SCAN": 0.0, "PBEsol": 0.0, "RPBE": 0.0}, "bound to a vacancy on the Au site": {"r²SCAN": 0.19, "PBEsol": 0.28, "RPBE": 0.1}}, "series": ["The resistivity of H between the sites in conductors for wiring", "The resistivity of foreign atoms between the sites of Au", "The resistivity of H in place of an atom in conductors for wiring", "The resistivity of foreign atoms on the Au site of Au"], "structures, in r²SCAN": {"crystal": {"primitive vectors, Å": [[0.0, 2.0622, 2.0622], [2.0622, 0.0, 2.0622], [2.0622, 2.0622, 0.0]], "atoms, Å": ["Au 0 0 0"], "supercell, in primitive vectors": [[6, 0, 0], [0, 6, 0], [0, 0, 6]]}, "H between the sites": {"place in the crystal, Å": [3.093, 3.093, 3.093], "nearest atoms, from there": ["H 0 0 0", "Au 1.096 -1.096 -1.096", "Au -1.096 1.096 -1.096", "Au -1.096 -1.096 1.096", "Au 1.096 1.096 1.096", "Au -1.034 -1.034 -3.101", "Au 1.034 1.034 -3.101", "Au -1.034 -3.101 -1.034", "Au 3.101 1.034 -1.034", "Au 1.034 -3.101 1.034", "Au 3.101 -1.034 1.034", "Au -3.101 -1.034 -1.034", "Au 1.034 3.101 -1.034", "Au 1.034 -1.034 3.101", "Au -3.101 1.034 1.034", "Au -1.034 3.101 1.034", "Au -1.034 1.034 3.101"]}, "H bound to a vacancy on the Au site": {"place in the crystal, Å": [0.0, 0.0, 0.0], "nearest atoms, from there": ["H 0.987 0.987 0.987", "Au -2.017 -2.017 0.002", "Au -2.017 0.002 -2.017", "Au 0.002 -2.017 -2.017", "Au -0.009 -2.039 2.027", "Au -0.009 2.027 -2.039", "Au -2.039 -0.009 2.027", "Au -2.039 2.027 -0.009", "Au 2.027 -0.009 -2.039", "Au 2.027 -2.039 -0.009", "Au 2.057 2.057 -0.063", "Au 2.057 -0.063 2.057", "Au -0.063 2.057 2.057", "Au -4.106 -0.002 -0.002", "Au -0.002 -4.106 -0.002", "Au -0.002 -0.002 -4.106", "Au -0.007 -0.007 4.119", "Au -0.007 4.119 -0.007", "Au 4.119 -0.007 -0.007", "Au -4.106 -2.053 -2.053", "Au -2.053 -4.106 -2.053", "Au -2.053 -2.053 -4.106"]}}, "run_times": ["r²SCAN relaxation of the perfect crystal in our DFT code (1 atoms): 6 s on 8 vCPUs (AMD EPYC).", "r²SCAN relaxations from several starts, without symmetry, in our DFT code, 2 runs (64 to 65 atoms): 2,532 to 3,066 s each on 16 vCPUs (Intel Xeon, Intel Xeon Platinum 8259CL).", "r²SCAN search for lower electronic states in our DFT code, 2 runs (64 to 65 atoms): 603 to 1,364 s each on 16 vCPUs (AMD EPYC, AMD EPYC 9755).", "PBEsol stresses of the perfect crystal, for its volume, in our DFT code (1 atoms): 8 s on 8 vCPUs (AMD EPYC).", "PBEsol search for lower electronic states in our DFT code, 2 runs (64 to 65 atoms): 544 to 1,515 s each on 16 vCPUs (Intel Xeon, Intel Xeon Platinum 8488C).", "RPBE stresses of the perfect crystal, for its volume, in our DFT code (1 atoms): 7 s on 8 vCPUs (AMD EPYC).", "RPBE search for lower electronic states in our DFT code, 2 runs (64 to 65 atoms): 480 to 739 s each on 16 vCPUs (Intel Xeon 6975P-C, Intel Xeon Platinum 8488C).", "r²SCAN relaxation in our DFT code (217 atoms): 248 s on 16 vCPUs (AMD EPYC).", "r²SCAN residual resistivity in our DFT code, 4 runs (64 to 217 atoms): 99 to 426 s each on 16 vCPUs (AMD EPYC, AMD EPYC 9755, Intel Xeon, Intel Xeon 6975P-C).", "PBEsol residual resistivity in our DFT code (217 atoms): 384 s on 16 vCPUs (AMD EPYC).", "RPBE residual resistivity in our DFT code (217 atoms): 302 s on 16 vCPUs (AMD EPYC).", "LAK stresses of the perfect crystal, for its volume, in our DFT code (1 atoms): 8 s on 8 vCPUs (AMD EPYC).", "LAK residual resistivity in our DFT code (217 atoms): 421 s on 16 vCPUs (AMD EPYC).", "r²SCAN+SOC residual resistivity in our DFT code, 2 runs (64 to 65 atoms): 580 to 1,265 s each on 16 vCPUs (Intel Xeon).", "r²SCAN single point on the perfect supercell in our DFT code, 2 runs (64 to 216 atoms): 9 to 93 s each on 16 vCPUs (AMD EPYC, Intel Xeon).", "PBEsol single point on the perfect supercell in our DFT code (216 atoms): 62 s on 16 vCPUs (Intel Xeon).", "RPBE single point on the perfect supercell in our DFT code (216 atoms): 108 s on 16 vCPUs (Intel Xeon Platinum 8259CL).", "r²SCAN stresses of the perfect crystal, for its volume, in our DFT code (1 atoms): 6 s on 8 vCPUs (AMD EPYC).", "r²SCAN relaxation in our DFT code, in which at least one calculation stopped for want of memory: 378 s on 16 vCPUs (AMD EPYC).", "r²SCAN relaxation in our DFT code (216 atoms): 23 s on one H100.", "r²SCAN residual resistivity in our DFT code, in which at least one calculation stopped for want of memory: 1,154 s on 16 vCPUs (Intel Xeon).", "r²SCAN residual resistivity in our DFT code (216 atoms): 27 s on one H100.", "PBEsol residual resistivity in our DFT code, in which at least one calculation stopped for want of memory: 678 s on 16 vCPUs (AMD EPYC 9755).", "PBEsol residual resistivity in our DFT code (216 atoms): 29 s on one H100.", "RPBE residual resistivity in our DFT code, in which at least one calculation stopped for want of memory: 1,004 s on 16 vCPUs (Intel Xeon).", "RPBE residual resistivity in our DFT code (216 atoms): 25 s on one H100.", "LAK residual resistivity in our DFT code, in which at least one calculation stopped for want of memory: 611 s on 16 vCPUs (Intel Xeon 6975P-C).", "LAK residual resistivity in our DFT code (216 atoms): 34 s on one H100."]}